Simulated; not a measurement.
{"formula": "Ti5Si", "space_group": "Cmmm", "property": "orbital make-up of the electronic states", "method": {"name": "r²SCAN, with Löwdin's projections of the states", "program": "our DFT code", "known_error": "In our tests on 61 crystals, our DFT code and VASP agreed within 0.05 eV on a centre and 1 point on a share nine times in ten, but another choice of orbitals often changes a share by 10 to 60% of itself, and typically moves a centre by 0.1 eV, or by 0.3 for an early metal's d and 0.7 for a metal's p."}, "notes": ["Our DFT code projects the states on free atoms' orbitals, made orthogonal by Löwdin's method, and our own script averages over energy, so counts and shares are approximate.", "A shell's centre is the mean energy of the middle 80% of its filled states, over all its element's atoms, and its marks are the means around their 10% and 90% points. Its count includes its share of the bonds, so a formally empty shell has one too.", "Energies are from the Fermi level, and states are counted down to −17 eV. A shell may have gaps between its marks, so its centre is a mean and needn't be a level. Weight in a distant band can pull a mark far out, and the centre too.", "Densities of states are of both spins, and are converged to about 5%, except beside narrow peaks and in dips. Those at the Fermi level are averaged over about 0.1 eV, so beside a steep edge they take in its tail.", "The rest of the states lies in shells that aren't named, such as most elements' outer s, or in no orbital, as between the atoms. Most metals' empty p shells aren't projected on, so their neighbours' counts and shares take in part of that weight."], "caution": "The crystal's structure or ground state is in some doubt; see the notes after the results.", "structure": {"cell": {"a": 3.88, "b": 13.118, "c": 3.828}, "sites": [["Ti", "2a", 0, 0, 0], ["Ti", "4i", 0, 0.3455, 0], ["Ti", "4j", 0, 0.1637, 0.5], ["Si", "2c", 0.5, 0, 0.5]], "relaxed_in": "r²SCAN", "starting_structure": "a calculated one from the Alexandria database"}, "values": {"filled_shells": {"Ti 3d": {"electrons_per_atom": 3.0, "centre_eV": -1.32, "lower_mark_eV": -3.2, "upper_mark_eV": -0.3}, "Si 3p": {"electrons_per_atom": 3.3, "centre_eV": -3.27, "lower_mark_eV": -4.8, "upper_mark_eV": -1.3}}, "states_at_the_fermi_level_per_eV_per_atom": 0.73, "mean_states_per_eV_per_atom_in_ranges_from_the_fermi_level": {"−1.5 to 0 eV": 1.17, "−0.3 to 0 eV": 0.9, "0 to 0.3 eV": 0.98, "0 to 1.5 eV": 1.02}, "shares_at_the_fermi_level_percent": {"Ti 3d": 88, "Si 3p": 2, "the rest": 9}, "states_at_the_fermi_level_per_eV_per_atom_of_its_element": {"Ti 3d": 0.78, "Si 3p": 0.096}}, "ground_state": {"method": "r²SCAN", "program": "our DFT code", "energy_above_hull_meV_per_atom": 75, "magnetic_order": "antiferromagnetic"}, "notes_on_the_results": {"notes": ["Within 1.5 eV of the Fermi level the density of states, per eV and atom and averaged over about 0.1 eV, is highest (1.49) at −0.55 eV. It stays above half of that from −1.63 to −0.08 eV, which reaches beyond those 1.5 eV. Within 1.5 eV of the Fermi level it is lowest (0.69) at +1.20 eV.", "The remaining notes are on the crystal's structure and ground state.", "Another structure of this formula, one from the Materials Project in space group R32, lies 22 meV per atom below the crystal.", "Only some starts reach its moments, and DFT often gives such a metal moments that the real one lacks, so this one's may not be real."]}, "run_times": {"this_property": ["Our DFT code, r²SCAN single point with density of states (12 atoms, 500 k-points, 2,916-point k-mesh for the density of states, spin-polarised): 51 s on 16 vCPUs (AMD EPYC)."]}}